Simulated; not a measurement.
{"series": "Al(C2H5)3I*, on the clean faces of conductors", "what_changes": "the face", "about": "These values are gathered from the members' own records, and the series may have further members that aren't given here. A pair of members is compared in the methods that have both. The methods disagree on it if two put it in opposite orders, each by more than any stated margin, and it's otherwise too close to tell if one is within that margin. Signs are counted likewise. A percentage is null where the mean size is within the margin. Agreement between methods doesn't show that they're right.", "quantities": [{"quantity": "the energy of Al(solid) + 6 CH4(g) + HI(g) → Al(C2H5)3I* + 5 H2(g), in eV", "methods_and_checks": ["Plane-wave PAW DFT. rev-vdW-DF2 made the structures and vibrations, from starts that learned potentials proposed, and r²SCAN+rVV10, optB88-vdW and RPBE are single points on those structures. optB88-vdW is close kin to rev-vdW-DF2, so their agreement shows little, and RPBE has no dispersion, so it binds large fragments too weakly. A star marks what is adsorbed. Each fragment is alone in its cell on a clean face, where a film that grows is crowded and rough. Energies are electronic, with no zero-point energy unless they say so. Against 9 binding energies of H, O and small molecules on Ru, Rh and Ir, derived from measurements, the mean absolute error was 0.33 eV (29% of the mean size) in rev-vdW-DF2, 0.49 (43%) in r²SCAN+rVV10, 0.33 (29%) in optB88-vdW and 0.29 (25%) in RPBE. In rev-vdW-DF2, all of them were too strong. RPBE's error is mostly that of NH₃ and two alkanes, which it binds too weakly or not at all. In rev-vdW-DF2, 7 differences between them of over 0.2 eV (0.61 on average) were 25% off, and 100% had the right sign. So rev-vdW-DF2 missed our pass mark (0.2 eV and 25%, with differences under 50% off and 85% right in sign). Trends between faces are barely tested. No measured case had a halogen, a precursor or a large ligand, or was on Mo or a compound. In all 26 whole reactions that were checked against tabulated enthalpies (of metal halides, carbonyls and RuO₄), all four methods put the way from the gaseous precursor to the film too far uphill, by a mean 1.6 to 1.9 eV a molecule (47% to 57% of the mean size). Their spread doesn't show this error, and how it's shared among the steps is unknown."], "members": [{"member": "Al₃Sc(111)", "rev-vdW-DF2": 1.48, "r²SCAN+rVV10": 1.87, "optB88-vdW": 1.09, "RPBE": 3.62}, {"member": "Al₃Ta(110)", "rev-vdW-DF2": 1.67, "r²SCAN+rVV10": 2.06, "optB88-vdW": 1.27, "RPBE": 3.55}, {"member": "Al₃Ti(110)", "rev-vdW-DF2": 1.95, "r²SCAN+rVV10": 2.28, "optB88-vdW": 1.56, "RPBE": 3.87}, {"member": "D0₂₃-ZrAl₃(110)", "rev-vdW-DF2": 1.61, "r²SCAN+rVV10": 1.99, "optB88-vdW": 1.22, "RPBE": 3.5}, {"member": "γ-TiAl(110)", "rev-vdW-DF2": 2.0, "r²SCAN+rVV10": 2.36, "optB88-vdW": 1.6, "RPBE": 3.81}, {"member": "η₂-CuAl(001)", "rev-vdW-DF2": 1.35, "r²SCAN+rVV10": 1.57, "optB88-vdW": 0.93, "RPBE": 3.36}, {"member": "θ-CuAl₂(001)", "rev-vdW-DF2": 1.61, "r²SCAN+rVV10": 1.97, "optB88-vdW": 1.21, "RPBE": 3.52}, {"member": "θ-CuAl₂(101)", "rev-vdW-DF2": 1.91, "r²SCAN+rVV10": 2.16, "optB88-vdW": 1.53, "RPBE": 3.87}], "agreement": {"margin": 0.05, "all methods but RPBE": {"on_each_member's_sign": {"agree": 8, "disagree": 0}, "on_each_pair's_order": {"agree": 24, "disagree": 0, "too_close_to_tell": 4}}, "all methods": {"on_each_member's_sign": {"agree": 8, "disagree": 0}, "on_each_pair's_order": {"agree": 19, "disagree": 5, "too_close_to_tell": 4}}, "r²SCAN+rVV10 against rev-vdW-DF2": {"on_each_member's_sign": {"agree": 8, "disagree": 0}, "on_each_pair's_order": {"agree": 25, "disagree": 0, "too_close_to_tell": 3}, "mean_difference": 0.335, "mean_absolute_difference_as_percent_of_the_mean_size": 19.7, "mean_absolute_difference_in_changes_between_members_as_percent_of_their_mean_size": 26.0}, "optB88-vdW against rev-vdW-DF2": {"on_each_member's_sign": {"agree": 8, "disagree": 0}, "on_each_pair's_order": {"agree": 24, "disagree": 0, "too_close_to_tell": 4}, "mean_difference": -0.396, "mean_absolute_difference_as_percent_of_the_mean_size": 23.3, "mean_absolute_difference_in_changes_between_members_as_percent_of_their_mean_size": 4.7}, "RPBE against rev-vdW-DF2": {"on_each_member's_sign": {"agree": 8, "disagree": 0}, "on_each_pair's_order": {"agree": 19, "disagree": 4, "too_close_to_tell": 5}, "mean_difference": 1.94, "mean_absolute_difference_as_percent_of_the_mean_size": 114.3, "mean_absolute_difference_in_changes_between_members_as_percent_of_their_mean_size": 40.5}}}]}